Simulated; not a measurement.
{"formula": "Sc2S3", "space_group": "Fddd", "property": "point defect", "of": {"defect": "S vacancy", "site": ["S", "16e", 0.3654, 0.125, 0.125]}, "method": {"name": "HSE06 supercell at one k-point, with the atoms held where r²SCAN left them after a search in PBEsol, and corrected for its size", "program": "VASP 6.6.1, with our DFT code for the band gap and the permittivities, and pydefect 0.10.1 for the correction", "known_error": "Seven anion vacancies' levels were 0.5 eV from measured ones on average."}, "notes": ["A shallow level's depth isn't the hybrid's own, since the model takes its mass and permittivity from the study in r²SCAN.", "The remaining notes are on the crystal's structure and ground state.", "The gap in r²SCAN is typically 20 to 30% too narrow, by our tests."], "caution": "Some of these results are doubtful; see the notes after them.", "values": {"host_band_gap_eV": 1.99, "stable_charges": [2, 1, 0], "further_charges_may_be_stable": true, "transition_levels": [{"charges": "+2/+1", "above_valence_band_eV": 1.91, "below_conduction_band_eV": 0.08, "kind": "shallow donor"}, {"charges": "+1/0", "above_valence_band_eV": 1.97, "below_conduction_band_eV": 0.02, "kind": "shallow donor"}]}, "structure": {"origin_choice": 2, "cell": {"a": 7.414, "b": 10.418, "c": 22.121}, "sites": [["Sc", "16g", 0.125, 0.125, 0.0414], ["Sc", "16g", 0.125, 0.125, 0.3775], ["S", "16e", 0.3654, 0.125, 0.125], ["S", "32h", 0.1166, 0.3702, 0.2056]], "relaxed_in": "r²SCAN", "starting_structure": "a calculated one from the Materials Project"}, "ground_state": {"method": "r²SCAN", "program": "our DFT code", "energy_above_hull_meV_per_atom": 0, "magnetic_order": "none"}, "notes_on_the_results": {"notes": ["Charges from +2 to 0 were calculated, in a supercell of 60 atoms whose images lie 10.4 Å apart. There, at one mean-value k-point, away from Γ, VASP relaxed six defect structures with PBEsol, and then, with r²SCAN, the best at each charge that the defect held. A relaxation stops, often at its first step in the second functional, once it is predicted to gain under 4 meV more in the first or 8 meV in the second, and that gain is counted. One that runs out of steps may have up to 50 meV left. The size correction (after Kumagai and Oba) uses a static permittivity of 19 to 20 by axis. Of two sites it is on the one that is lowest at a charge of +2, by 0.15 eV in PBEsol. Its other charges were started only there, and on another site its levels may differ.", "VASP then ran HSE06 on two of the defect's structures and on the perfect cell, with the atoms held. Those are the states that were stable in r²SCAN or might become so, and the hybrid hasn't tested any other charge. The valence-band top is the perfect cell's highest level, moved by r²SCAN's step from its k-point to the true top, and the gap of 2.0 eV is HSE06's by our DFT code.", "As the Fermi level rises through the gap, the defect's charge goes from +2 to +1, then 0. (+2/+1) is shallow: no deeper state of its electron was found, and a hydrogen-like model with a calculated band mass of 0.57 free-electron masses binds it by roughly 0.082 eV. (+1/0) is shallow: no deeper state of its electron was found, and a hydrogen-like model with a calculated band mass of 0.57 free-electron masses binds it by roughly 0.02 eV. No negative state was found to be stable in the gap.", "Counting from the valence-band top, the study from r²SCAN's energies, in the same gap, has (+2/+1) shallow, about 0.082 eV from the conduction-band bottom by a hydrogen-like model; (+1/0) shallow, about 0.02 eV from the conduction-band bottom by a hydrogen-like model.", "At a charge of +2, its 4 nearest Sc (at first 2.57 to 2.61 Å away) move about 0.25 Å outwards.", "In HSE06 some of the charge is in a band at a charge of +1, so that state is left out.", "No run was made at a negative charge, since the search stops where PBEsol shows no level of the defect's own for more electrons, so such a state isn't ruled out.", "These further numbers aren't settled. A state at a charge of +1 isn't counted, since some of the charge is in a band. If it is counted, then by HSE06's own states, at +2 and +1, (+2/+1) lies 0.01 eV inside the conduction band. The energy of so spread an electron depends on the cell. At its one k-point, the perfect crystal's lowest empty level lies 0.34 eV above the conduction-band bottom, and the electron gains up to 0.10 eV by exchange with itself."]}, "run_times": {"this_property": ["Our DFT code, r²SCAN single point (20 atoms, 24 k-points): 10 s on 4 vCPUs (AMD EPYC).", "Our DFT code, HSE06 single point (20 atoms, 48 k-points): 1.7 min on 32 vCPUs (AMD EPYC).", "Our DFT code, r²SCAN single point with band energies (20 atoms, 63 k-points, bands at 4 k-points): 13 s on 4 vCPUs (AMD EPYC).", "Our DFT code, r²SCAN DFPT Γ-point phonons, permittivity and Born charges with their ground state (20 atoms, 48 k-points, further k-points of its own for the field's response): 70 s on 16 vCPUs (AMD EPYC).", "pydefect, finite-size charge corrections, 7 runs: 2 to 4 s each on 4 vCPUs (AMD EPYC), summing to 17 s.", "Its runs, timed or not, include those on the perfect crystal, and the semilocal search for the defect's structures."]}}